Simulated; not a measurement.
{"formula": "Nb3Te", "space_group": "Pm-3n", "property": "a calculation that gave no result", "of": {"calculation": "a search for hops corrected by DFT", "settings": {"ion": "Nb", "by": "interstitial", "directions": 1}}, "method": {"name": "a search for hops corrected by DFT, for the crystal as relaxed in r²SCAN", "program": "UPET 0.3.1, and the DFT code"}, "notes": ["The remaining notes are on the crystal's structure and ground state.", "The measured crystal that matches it was made under high pressure, and may be only metastable at normal pressure."], "structure": {"cell": {"a": 5.269}, "sites": [["Nb", "6c", 0.25, 0, 0.5], ["Te", "2a", 0, 0, 0]], "relaxed_in": "r²SCAN", "starting_structure": "a measured one from the Crystallography Open Database"}, "ground_state": {"method": "r²SCAN", "program": "dft", "energy_above_hull_meV_per_atom": 29, "magnetic_order": "none"}, "notes_on_the_results": {"notes": ["No barrier is given for interstitial Nb, since what the learned potential takes for a saddle is, in DFT, lower than the place that it leads from, so the true saddle wasn't found. The search ran in the learned potential PET-MAD, in a supercell of 64 atoms that repeats every 10.5 Å, with the crystal's lattice held. The interstitial is neutral, since the crystal is a metal. As the potential relaxes it in this supercell, without DFT, the interstitial is at (0.25, 0.25, 0.25), with 2 Te at 2.62 Å and 3 Nb at 2.43 Å. Energies are counted from the interstitial's lowest form, and the potential's values, in the same supercell, are in brackets. Those values, all of the potential's other figures below and the lengths of the hops come from structures that the potential relaxed and DFT didn't. The hop calculated in r²SCAN is one in which 2 atoms move together, by 1.86 and 1.86 Å, with its saddle at −0.08 eV (0.43). The potential's own energies, on structures that it relaxed and DFT didn't, give 0.43 eV in this supercell. Taken as they stand, DFT's give a path in all three directions at 0.08 eV above the saddle that has sunk lowest. That figure fails a check, so it may be far off, and doesn't count as a value. In the supercell the potential has 0.43 eV for the saddle that limits its own easiest path, and on the same structures, with no atom moved, a second potential, PET-OMat, has 0.28 eV."]}, "run_times": {"this_calculation": ["The learned potential PET-MAD, relaxations and nudged elastic bands for an interstitial's hops, then single points of the smaller cell in PET-OMat (65 atoms, at least 4 paths, minima and saddles relaxed again with 257 atoms): 10 min on 16 vCPUs (Intel Xeon).", "The learned potential PET-MAD, finite-difference Hessian to precondition DFT's steps, 2 runs (65 atoms): 48 s each on 4 vCPUs (Intel Xeon).", "r²SCAN single point, 5 runs (65 atoms, 54 k-points): 77 s to 3.3 min each on 16 vCPUs (AMD EPYC), summing to 9.9 min.", "Together these used 5.4 vCPU-hours."]}}